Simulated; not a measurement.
{"step": "cyclo[CCCHCHCHCH]* → CCHCHCHCHC*", "face": "Ir(100)", "about": "Part of a network of reactions for the thermal atomic layer deposition of Ir on itself. The slab was cut from the crystal at rev-vdW-DF2's lattice (a = 3.859 Å), and is 7.7 Å thick, with its lowest 60% of atoms held. In rev-vdW-DF2 its surface energy is 22% above that of the lowest face that was tried, (111). In rev-vdW-DF2's tests of this slab with Cl, CO and an adatom, a finer k-mesh than the energies' moved an energy of adsorption by up to 0.009 eV (0.5%), a wider cell (where the site was the same) by 0.02 eV (0.9%), and more held layers by 0.06 eV (3.3%), where the percentages are of those energies' mean size. This face is as it was cut. A real clean Ir(100) takes on a denser, nearly hexagonal top layer, which many adsorbates undo, and which wasn't calculated.", "method": "Plane-wave PAW DFT in our DFT code. rev-vdW-DF2 made the structures and vibrations, from starts that learned potentials proposed, and r²SCAN+rVV10, optB88-vdW and RPBE are single points on those structures. optB88-vdW is close kin to rev-vdW-DF2, so their agreement shows little, and RPBE has no dispersion, so it binds large fragments too weakly. A star marks what is adsorbed. Each fragment is alone in its cell on a clean face, where a film that grows is crowded and rough. Energies are electronic, with no zero-point energy unless they say so. The slab is Ir80, with its lowest 48 atoms held, in a cell of 1.19 nm² by 25 Å, with a dipole correction. Its k-mesh is 2×2 shifted for structures and 3×3 shifted for energies, which are extrapolated from a Gaussian smearing of 0.2 eV. Each energy had a search for lower electronic states. rev-vdW-DF2's also tested for a magnet, and the other methods have spin only where it found one. Wavenumbers are with the slab held still, so by the reduced mass the stretch of a bond to one of its atoms is too low, by up to about half where that atom is much the lighter. Reactants and products are each at their lowest found, and apart, from runs that aren't among those timed here. Atoms count as bonded within 1.22 times the sum of their covalent radii plus 0.1 Å, and hollows of different stacking aren't told apart.", "search": "The learned potential PET-MAD began 18 scans and 40 guesses with the bonds half made, and refined the lowest, which it also tried at 24 other places. Another learned potential climbed from 32 copies of the lowest tops. DFT tried 4 of the lowest paths, and a lower one may exist. Moves between sites and conformers are taken to be faster than the step. One calculator jumped between all these structures, which is the likely cause of any warning on its trajectory's energy.", "known_errors": ["Against 15 barriers of small molecules on Ru, Rh, Ir and NiAl, derived from measurements (three are those of functionals that match molecular beams, one of them RPBE), the mean absolute error was 0.41 eV (46% of the mean size) in rev-vdW-DF2, 0.50 (55%) in r²SCAN+rVV10, 0.35 (39%) in optB88-vdW and 0.16 (18%) in RPBE. On average rev-vdW-DF2 put the 7 from the gas 0.56 eV (77%) too low, the 5 splittings on the surface 0.29 eV (31%) too low and the 3 recombinations 0.28 eV (22%) too high. In rev-vdW-DF2, 29 differences between them of over 0.2 eV (0.87 on average) were 58% off, and 86% had the right sign. So rev-vdW-DF2 missed our pass mark (0.2 eV and 25%, with differences under 50% off and 85% right in sign). RPBE met it. Trends between faces are barely tested. No measured case had a halogen, a precursor or a large ligand, or was on Mo or a silicide.", "A random 162 steps were searched again on PET-MAD alone, about three times as hard and from another seed. In rev-vdW-DF2 its top was over 0.1 eV lower (about 14% of a typical barrier) in 24, and that much higher in 11. Only 10 of the lower ones were converged saddles that lead to the products, and those were at most 0.5 eV lower.", "As a test of the program alone, VASP made r²SCAN+rVV10 single points on the same structures for 1099 steps of smaller fragments without spin. Its barriers differed from our DFT code's by a mean 0.004 eV (0.6% of their mean size), and by at most 0.03."], "outcome": "The top is a saddle that was converged on DFT's forces, with a negative curvature along its mode. DFT relaxations from its two sides gave the structures before and after it. Those could stop at 0.05 eV/Å, so either may be a shelf and no true minimum.", "top_above_the_reactants_eV": {"rev-vdW-DF2": 1.7, "r²SCAN+rVV10": 1.63, "optB88-vdW": 1.75, "RPBE": 1.83, "range": "0.20 eV, 12% of their mean size (0.12 eV without RPBE)"}, "reaction_energy_eV": {"rev-vdW-DF2": 0.3, "r²SCAN+rVV10": 0.23, "optB88-vdW": 0.55, "RPBE": 0.51, "range": "0.32 eV, 81% of their mean size (0.32 eV without RPBE)", "signs": "agree"}, "rates": {"about": "By transition-state theory, at kT/h over the highest in free energy of the top and the two sides, with no tunnelling, diffusion or count of equivalent paths. Where two fragments meet, a constant is per site, and is to be multiplied by both coverages. The adsorbate's atoms vibrate harmonically on a rigid slab, with imaginary modes and those under 50 cm⁻¹ raised to that, which understates the entropy of what is loosely bound.", "°C": [200, 300, 400], "forward": {"rev-vdW-DF2_zero_point_change_to_the_top_eV": -0.1, "rev-vdW-DF2_prefactor_over_the_top_at_300_°C_per_s": "6.2e+12", "log10_rate_constant_per_s": {"rev-vdW-DF2": [-4.3, -1.2, 0.9], "r²SCAN+rVV10": [-3.5, -0.6, 1.4], "optB88-vdW": [-4.8, -1.7, 0.5], "RPBE": [-5.7, -2.4, -0.1], "range": [2.2, 1.8, 1.5], "range_without_RPBE": [1.3, 1.1, 0.9]}}, "backward": {"rev-vdW-DF2_zero_point_change_to_the_top_eV": 0.05, "rev-vdW-DF2_prefactor_over_the_top_at_300_°C_per_s": "9.4e+12", "log10_rate_constant_per_s": {"rev-vdW-DF2": [-2.4, 0.3, 2.2], "r²SCAN+rVV10": [-2.5, 0.2, 2.1], "optB88-vdW": [-0.3, 2.1, 3.7], "RPBE": [-1.6, 1.0, 2.8], "range": [2.2, 1.9, 1.6], "range_without_RPBE": [2.2, 1.9, 1.6]}}}, "in_rev-vdW-DF2": {"apart": {"cyclo[CCCHCHCHCH]*": "C to 2 Ir (×2); C to 1 Ir (×2)", "CCHCHCHCHC*": "C to 4 Ir (×2); C to 1 Ir (×4)"}, "along_the_path": {"before": {"eV_against_the_top_on_the_structures_mesh": -1.55, "parting_C1–C2_Å": 1.46, "bonded": "C to 2 Ir (×2); C to 1 Ir (×4)"}, "top": {"eV_against_the_top_on_the_structures_mesh": 0.0, "parting_C1–C2_Å": 2.22, "bonded": "C to 2 Ir (×2); C to 1 Ir (×4)"}, "after": {"eV_against_the_top_on_the_structures_mesh": -0.2, "parting_C1–C2_Å": 2.88, "bonded": "C to 2 Ir (×2); C to 1 Ir (×4)"}}, "at_the_top": {"bonds_to_the_slab_Å": {"C1–Ir(s)": [1.88, 2.11], "C2–Ir(s)": [1.88, 2.11], "C3–Ir(s)": [2.17], "C5–Ir(s)": [2.21], "C7–Ir(s)": [2.22], "C9–Ir(s)": [2.17]}, "own_bonds_Å": {"C2–C3": 1.41, "C3–C5": 1.44, "C5–C7": 1.48, "C1–C9": 1.41, "C7–C9": 1.44}, "bader_charge_e": -0.5, "bader_charges_e": {"C1": -0.32, "C2": -0.32, "C3": -0.04, "C5": -0.06, "C7": -0.06, "C9": -0.04}, "work_function_eV": {"clean": 5.81, "with_it": 4.8}, "d_band_centre_of_the_bonded_atoms_when_clean_eV": -2.02, "largest_move_of_a_slab_atom_Å": 0.32, "wavenumbers_cm-1": "465i 134 227 240 322 364 375 386 442 494 551 566 775 815 827 857 882 940 1038 1136 1177 1190 1318 1357 1367 1371 3026 3026 3049 3061", "structure_Å": "C1 0.00 0.00 1.47; C2 -2.22 0.00 1.47; C3 -2.63 -1.03 2.34; H4 -3.57 -0.98 2.88; C5 -1.85 -2.25 2.29; H6 -2.31 -3.14 2.73; C7 -0.37 -2.25 2.29; H8 0.09 -3.14 2.73; C9 0.40 -1.03 2.34; H10 1.35 -0.98 2.88; Ir(s) 0.34 -1.70 0.27; Ir(s) 0.29 1.28 0.12; Ir(s) -2.56 -1.70 0.27; Ir(s) -2.51 1.28 0.12"}}, "run_times": ["a search for a fragment's poses with the learned potential PET-MAD (90 atoms): 786 s on 16 vCPUs (AMD EPYC).", "a search for a step's saddles with the learned potential PET-MAD (90 atoms): 888 s on 16 vCPUs (Intel Xeon).", "rev-vdW-DF2 search for a saddle and its ends in our DFT code, with the learned potential PET-MAD choosing the steps, 2 runs (90 atoms): 1,139 to 1,650 s each on 16 vCPUs (AMD EPYC, Intel Xeon).", "rev-vdW-DF2 relaxation of a slab in our DFT code (80 atoms): 58 s on 16 vCPUs (Intel Xeon).", "rev-vdW-DF2 single point on a slab in our DFT code, with a search for lower electronic states, 3 runs (80 to 90 atoms): 29 to 1,026 s each on 16 vCPUs (AMD EPYC, Intel Xeon).", "r²SCAN+rVV10 single point on a slab in our DFT code, with a search for lower electronic states, 2 runs (80 to 90 atoms): 193 to 235 s each on 16 vCPUs (AMD EPYC).", "optB88-vdW single point on a slab in our DFT code, with a search for lower electronic states, 2 runs (80 to 90 atoms): 49 to 128 s each on 16 vCPUs (AMD EPYC, Intel Xeon).", "RPBE single point on a slab in our DFT code, with a search for lower electronic states, 2 runs (80 to 90 atoms): 56 to 109 s each on 16 vCPUs (AMD EPYC, Intel Xeon).", "searches for saddles and their ends with a learned potential, and not DFT (90 atoms): 9 s on one shared H100.", "rev-vdW-DF2 force constants of an adsorbate by finite differences in our DFT code, 2 runs (90 atoms): 850 to 1,349 s each on 16 vCPUs (Intel Xeon)."]}